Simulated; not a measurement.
{"formula": "Ti8CN7", "space_group": "Fm-3m", "property": "dilute substitutional solute", "of": {"solute": "O", "on_the_site_of": "N"}, "method": {"name": "r²SCAN supercell, relaxed in a fixed cell and corrected for its strain", "program": "dft", "known_error": "In pure non-magnetic metals, plain r²SCAN missed 22 measured heats of solution by 0.13 eV on average and up to 0.5, 32 changes of volume by 0.6 Å³ and up to 3.8, with transition metals' the worst, and 18 bindings with a vacancy by 0.07 eV and up to 0.2, and all three heats at saturation were 0.3 to 0.7 eV too high; no compound was checked."}, "notes": ["One atom of O took the place of one of N in a supercell of 96 atoms that repeats every 10.4 Å, and the atoms were relaxed in the fixed cell. Each of two unlike sites was calculated.", "No site between the atoms was calculated. Each relaxation kept its starting symmetry, so a lower form with less would have been missed. Zero-point motion and the entropy of vibrations are left out.", "An element's sites are numbered in the order in which the structure lists them."], "structure": {"cell": {"a": 8.488}, "sites": [["Ti", "8c", 0.25, 0.25, 0.25], ["Ti", "24e", 0.2475, 0, 0], ["C", "4a", 0, 0, 0], ["N", "4b", 0.5, 0.5, 0.5], ["N", "24d", 0, 0.25, 0.25]], "relaxed_in": "r²SCAN", "starting_structure": "an ordered model of a disordered alloy, made by putting other elements into a structure from the Materials Project or the Crystallography Open Database and relaxing it with the learned potential PET-OMat"}, "values": {"replaces": "N", "site": ["N", "4b", 0.5, 0.5, 0.5], "heat_of_solution_from_its_element_eV": -4.8, "chemical_potential_of_the_replaced_atom_for_that_heat_from_its_element_eV": -2.92, "heat_of_solution_at_saturation_eV": -0.07, "change_of_volume_Å3_per_solute_atom": 0.9}, "ground_state": {"method": "r²SCAN", "program": "dft", "energy_above_hull_meV_per_atom": 1, "magnetic_order": "none"}, "notes_on_the_results": {"notes": ["Its heat of solution on N1 is −4.80 eV, counted from O₂ molecules, so dissolving it gives off heat. That is for the growth of the host that favours the solute most, with a chemical potential, counted from the element at 0 K, of −2.92 eV for N, in equilibrium with solid Ti₆CN₅ from Alexandria and solid Ti₆N₅ from Alexandria. It would be −4.63 eV on N2. At saturation the heat on N1 is −0.07 eV, with chemical potentials, counted from the elements at 0 K, of −4.74 eV for O and −2.92 eV for N, in equilibrium with solid TiN from the Materials Project and solid Ti₆C₂ON₃ from Alexandria. That heat depends on how stable solid Ti₆C₂ON₃ really is, for which only a predicted structure was used. With little or no cost even then, it may dissolve far beyond the dilute limit, or form a compound that isn't listed. The other elements' sites weren't calculated, and may be cheaper.", "Relaxing moves the nearest atoms: 6 Ti by 0.07 Å outwards on average. By the cell's stress and the host's bulk modulus, each atom of O would swell the crystal by 0.9 Å³, or 10% of a mean atom's volume. No moment was put on the solute."]}, "run_times": {"this_property": ["Choice of a supercell: 4 s on 16 vCPUs (Intel Xeon).", "r²SCAN single point, 3 runs (16 atoms, 1,080 k-points): 45 to 64 s each on 4 vCPUs (AMD EPYC), summing to 2.8 min.", "r²SCAN single point, 4 runs (96 atoms): from 72 s (3×3×3 k-mesh, spin-polarised) to 2.9 min (180 k-points) on 16 vCPUs (AMD EPYC), summing to 8.0 min.", "r²SCAN relaxation in a fixed cell, 4 runs (96 atoms, 3×3×3 k-mesh): from 39 s (5 steps) to 55 s (6 steps) on 16 vCPUs (AMD EPYC), summing to 3.2 min.", "Together these used 3.2 vCPU-hours.", "Its runs, timed or not, include those on the perfect crystal, but not any shared ones behind its elements' energies and its competing phases."]}}